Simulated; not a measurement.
{"formula": "Ca3VN3", "space_group": "Cmcm", "property": "point defect", "of": {"defect": "O on N's site", "site": ["N", "8g", 0.1928, 0.6241, 0.25]}, "method": {"name": "HSE06 supercell at one k-point, with the atoms held where r²SCAN left them after a search in PBEsol, and corrected for its size", "program": "VASP 6.6.1, with our DFT code for the band gap and the permittivities, and pydefect 0.10.1 for the correction", "known_error": "Twenty donors' levels were 0.13 eV from measured ones on average, but the eight deeper than 0.1 eV were 0.3 off and the worst 1.2."}, "notes": ["Only the nearest neighbours are listed, so longer bonds may be left out."], "caution": "Some of these results are doubtful; see the notes after them.", "structure": {"cell": {"a": 8.49, "b": 10.329, "c": 5.053}, "sites": [["Ca", "4c", 0, 0.1083, 0.25], ["Ca", "8g", 0.2138, 0.3848, 0.25], ["V", "4c", 0, 0.6973, 0.25], ["N", "4c", 0, 0.8728, 0.25], ["N", "8g", 0.1928, 0.6241, 0.25]], "relaxed_in": "r²SCAN", "starting_structure": "a measured one from the Crystallography Open Database"}, "values": {"host_band_gap_eV": 1.88, "stable_charges": [1, 0], "transition_levels": [{"charges": "+1/0", "above_valence_band_eV": 1.3, "below_conduction_band_eV": 0.59}]}, "ground_state": {"method": "r²SCAN", "program": "our DFT code", "energy_above_hull_meV_per_atom": 0, "magnetic_order": "none"}, "notes_on_the_results": {"notes": ["Charges from +1 to −1 were calculated, in a supercell of 56 atoms whose images lie 9.9 Å apart. There, at one mean-value k-point, away from Γ, VASP relaxed ten defect structures with PBEsol, and then, with r²SCAN, the best at each charge that the defect held. A relaxation stops, often at its first step in the second functional, once it is predicted to gain under 4 meV more in the first or 8 meV in the second, and that gain is counted. One that runs out of steps may have up to 50 meV left. The size correction (after Kumagai and Oba) uses a static permittivity of 14 to 20 by axis. Of two sites it is on the one that is lowest at a charge of +1, by 0.27 eV in PBEsol. Its other charges were started only there, and on another site its levels may differ.", "VASP then ran HSE06 on four of the defect's structures and on the perfect cell, with the atoms held. Those are the states that were stable in r²SCAN or might become so, and the hybrid hasn't tested any other charge. The valence-band top is the perfect cell's highest level, moved by r²SCAN's step from its k-point to the true top, and the gap of 1.9 eV is HSE06's by our DFT code.", "As the Fermi level rises through the gap, the defect's charge goes from +1 to 0. (+1/0) lies 1.30 eV above the valence-band top and 0.59 eV below the conduction-band bottom. No negative state was found to be stable in the gap.", "Counting from the valence-band top, the study from r²SCAN's energies, in the same gap, has (+1/0) at 1.30 eV.", "At a charge of +1, it has 1 V at 1.84 Å, where N had 1 V at 1.80 Å. At a charge of 0, with one unpaired electron and 84% of the atoms' spin on one V, it has 1 V at 1.97 Å and 1 Ca at 2.41 Å, where N had 1 V at 1.80 Å and 1 Ca at 2.48 Å.", "At a charge of −1 the extra electrons spread widely from each of the search's usual starting structures that settled in PBEsol, whose conduction band lies too low. A DX centre isn't ruled out.", "The remaining notes are on the crystal's structure and ground state.", "At its size, the gap in r²SCAN is typically 20 to 40% too narrow, by our tests, and can be under half the real one."]}, "run_times": {"this_property": ["Our DFT code, r²SCAN single point (14 atoms, 48 k-points): 7 s on 4 vCPUs (AMD EPYC).", "Our DFT code, HSE06 single point with band energies (14 atoms, 64 k-points, bands at 2 k-points): 77 s on 16 vCPUs (AMD EPYC).", "Our DFT code, r²SCAN single point with band energies (14 atoms, 90 k-points, bands at 4 k-points): 14 s on 4 vCPUs (AMD EPYC).", "Our DFT code, r²SCAN DFPT Γ-point phonons, permittivity and Born charges with their ground state (14 atoms, 90 k-points, 432-point k-mesh for the density and further k-points of its own for the field's response): 1.8 min on 16 vCPUs (AMD EPYC).", "pydefect, finite-size charge corrections, 21 runs: 2 to 4 s each on 4 vCPUs, summing to 53 s.", "Its runs, timed or not, include those on the perfect crystal, and the semilocal search for the defect's structures."]}}